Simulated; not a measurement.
{"formula": "RbK2AsCl6", "space_group": "R3", "property": "spin–orbit splittings at the band edges", "method": {"name": "r²SCAN with spin–orbit coupling", "program": "dft", "known_error": "In our tests on 11 semiconductors with no atom heavier than tellurium, r²SCAN's split-off energies were typically 5% under the measured ones (in Carrier and Wei, arXiv:cond-mat/0403409), while its gaps are usually too narrow, and its spin splittings have had only one test against measurement (Sakano et al., arXiv:1205.3005)."}, "notes": ["The bands, and so the gap, were made self-consistent with spin–orbit coupling, with no atom moved.", "Coordinates of k are in the reciprocal axes of the conventional cell.", "The remaining notes are on the crystal's structure and ground state.", "The gap of a halide in r²SCAN+rVV10 is typically 25 to 35% too narrow, by our tests."], "structure": {"cell": {"a": 7.599, "c": 18.85}, "sites": [["Rb", "3a", 0, 0, 0], ["K", "3a", 0, 0, 0.2107], ["K", "3a", 0, 0, 0.7251], ["As", "3a", 0, 0, 0.5111], ["Cl", "9b", 0.0177, 0.7496, 0.5901], ["Cl", "9b", 0.0739, 0.3662, 0.1045]], "relaxed_in": "r²SCAN+rVV10", "starting_structure": "a calculated one from the Alexandria database"}, "values": {"r²SCAN_gap_without_the_coupling_eV": 3.92, "r²SCAN_gap_with_the_coupling_eV": 3.85, "valence_top_at": "zone-boundary point k = (0, 0, 1.5)", "conduction_bottom_at": "near k = (0.5, −0.04, 0.42)", "valence_spin_splitting_meV": 0, "valence_spin_splitting_coefficient_α_eV_Å": "under 0.05", "conduction_split_off_energy_eV": 0.23, "conduction_spin_splitting_meV": 10, "conduction_spin_splitting_coefficient_α_eV_Å": 0.11}, "ground_state": {"method": "r²SCAN+rVV10", "program": "dft", "energy_above_hull_meV_per_atom": 69, "magnetic_order": "none"}, "notes_on_the_results": {"notes": ["Without the coupling, the conduction edge at the zone-boundary point k = (0.5, 0, 0.5) has three levels within 269 meV. With it, the second pair of levels there lies 226 meV higher than the first, and the third 381 meV higher. That fits one threefold level which the crystal field has split, with a split-off energy of 234 meV, though the levels' orbitals weren't examined.", "Without the coupling, the valence edge isn't a threefold level that lies clear of the other bands, so it gets no split-off energy.", "Spins at the valence edge: the band's two branches lie within 1 meV of each other. Near the zone-boundary point k = (0, 0, 1.5) they have no splitting that is linear in k, or one with a coefficient under 0.05 eV Å. The fit gives about 0.017, which is too small to be resolved here.", "Spins at the conduction edge: the band's two branches lie 10 meV apart. The edge lies 0.049 Å⁻¹ from the zone-boundary point k = (0.5, 0, 0.5), where time reversal makes them meet, and 2.4 meV lower than the band there. Near that point they part by 2αk, with a linear coefficient α of 0.11 eV Å roughly along [2 3 1] and next to nothing across it. The spins keep mostly to one axis, roughly along [1 3 3]. Their component along it makes up 94% of their squared length, with each direction of k weighted by its splitting squared. The points that are equivalent to it, or nearly, have other axes, and over them all the share is 81%. Rashba's pattern makes up 24% of the spins' squared length, with the same weights."]}, "run_times": {"this_property": ["r²SCAN single point, 2 runs (10 atoms): 10 s (3×3×3 k-mesh) and 15 s (5×5×5 k-mesh) on 4 vCPUs (Intel Xeon).", "r²SCAN single point with band energies, 2 runs (10 atoms, 3×3×3 k-mesh): 13 s (bands at 10 k-points) and 27 s (bands at 42 k-points) on 4 vCPUs (Intel Xeon).", "r²SCAN+SOC single point with band energies (10 atoms, 3×3×3 k-mesh, with a search for the band edges over many further k-points): 33 s on 16 vCPUs (Intel Xeon).", "Together these used 13 vCPU-minutes."]}}